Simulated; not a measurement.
{"formula": "Nb3Rh4In", "space_group": "Pmma", "property": "plasma frequency and Fermi velocity", "method": {"name": "r²SCAN", "program": "The DFT code and BoltzTraP2 26.3.1", "known_error": "In our tests on 28 metals, its plasma frequencies missed the measured ones by 13% in the median and were mostly too high, most of all in the magnets Fe and FeSn, at 1.7 and 2.6 times the measured."}, "notes": ["BoltzTraP2 interpolated the bands from 360 irreducible k-points. The sums over the Fermi surface are at 300 K, without spin–orbit coupling. The plasma frequency is Drude's, unscreened. All electrons are taken to have one mean free path λ, which isn't calculated. Correlations that make electrons heavier are left out."], "structure": {"cell": {"a": 9.161, "b": 5.77, "c": 4.809}, "sites": [["Nb", "2a", 0, 0, 0], ["Nb", "2e", 0.25, 0, 0.3855], ["Nb", "2f", 0.25, 0.5, 0.3953], ["Rh", "4h", 0, 0.2451, 0.5], ["Rh", "4k", 0.25, 0.2474, 0.8738], ["In", "2b", 0, 0.5, 0]], "relaxed_in": "r²SCAN", "starting_structure": "a calculated one from the Alexandria database"}, "values": {"plasma_frequency_eV": 2.87, "rms_fermi_velocity_1e5_m_per_s": 2.7, "resistivity_times_mean_free_path_1e-16_ohm_m2": 17.4, "lowest_plasma_frequency_eV": 2.52, "highest_plasma_frequency_eV": 3.04, "resistivity_times_mean_free_path_along_best_axis_1e-16_ohm_m2": 15.3, "resistivity_times_mean_free_path_along_worst_axis_1e-16_ohm_m2": 21.9}, "ground_state": {"method": "r²SCAN", "program": "dft", "energy_above_hull_meV_per_atom": 50, "magnetic_order": "none"}, "notes_on_the_results": {"notes": ["The plasma frequency is 3.04 eV along a, 3.01 along b and 2.52 along c, with a root mean square of 2.87. On their own k-mesh, these sums have 0.68 states per eV and atom at the Fermi level.", "The resistivity times λ is 15.3 × 10⁻¹⁶ Ω m² along b, 16.3 along a and 21.9 along c, with a harmonic mean of 17.4."]}, "run_times": {"this_property": ["r²SCAN single point with band energies, 5 runs (16 atoms, 180 k-points): from 8 s (bands at 66 k-points) to 47 s (bands at 320 k-points) on 16 vCPUs, summing to 2.4 min.", "BoltzTraP2, band interpolation and Boltzmann transport, 3 runs (16 atoms): from 3 s (8 bands, 66 irreducible k-points) to 4 s (9 bands, 360 irreducible k-points) on 4 vCPUs (AMD EPYC), summing to 10 s.", "Together these used 39 vCPU-minutes."]}}